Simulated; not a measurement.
{"formula": "Zr2Pt9Au", "space_group": "P4/mmm", "property": "Bader charges", "method": {"name": "r²SCAN, with Bader's analysis of the density", "program": "our DFT code", "known_error": "In our tests on over 100 crystals, our DFT code's and VASP's mean charges of an element differed by 0.01 e in the median, and by about 0.3 e at most, in perchlorates, where our DFT code's match a calculation with all the electrons."}, "notes": ["Sites are numbered by element in the order of the structure's list, and are given only where an element's atoms differ by 0.05 e or more.", "A Bader charge is not an oxidation state: in a salt it's usually smaller, and in an alloy it also counts how the atoms share the space.", "Our own script averages the atoms' charges, and gives any maximum of the density on a bond between two like atoms of a non-metal or metalloid to those atoms.", "Electrons between the atoms, as in an electride, count as an atom's unless the density has a maximum there.", "The values leave out spin–orbit coupling."], "structure": {"cell": {"a": 3.998, "c": 12.113}, "sites": [["Zr", "2g", 0, 0, 0.329], ["Pt", "1c", 0.5, 0.5, 0], ["Pt", "2e", 0, 0.5, 0.5], ["Pt", "2h", 0.5, 0.5, 0.3353], ["Pt", "4i", 0, 0.5, 0.1707], ["Au", "1a", 0, 0, 0]], "relaxed_in": "r²SCAN", "starting_structure": "a calculated one from the Alexandria database"}, "values": {"mean_charges_e": {"Zr": 1.96, "Pt": -0.43, "Au": 0.0}, "charges_of_unlike_sites_e": {"Pt1": -0.09, "Pt2": -0.6, "Pt3": -0.58, "Pt4": -0.37}, "mean_basin_volumes_Å3": {"Zr": 11.3, "Pt": 17.2, "Au": 16.3}}, "ground_state": {"method": "r²SCAN", "program": "our DFT code", "energy_above_hull_meV_per_atom": 11, "magnetic_order": "none"}, "run_times": {"this_property": ["Our DFT code, r²SCAN single point with Bader charges (12 atoms, 486 k-points): 55 s on 4 vCPUs (Intel Xeon)."]}}